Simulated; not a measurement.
{"formula": "LaCo2Al3", "space_group": "Cmcm", "property": "magnetic ground state among collinear orders", "method": {"name": "r²SCAN", "program": "dft", "known_error": "On metals of V to Ni other than oxides and halides in our tests, it told rightly whether a magnet has a net moment or is an antiferromagnet in 82 of 96, made strong magnets' net moments 14% too large on average, and gave moments to 13 of 22 that have no magnetic order. Its competing phases and elements may have used any of our builds. Put on one zero, their energies agreed within 0.13 meV per atom in nine of ten, but about one magnetic run in fifty ended in another state."}, "notes": ["The moments are spins alone, and a site's is that within a sphere whose radius is about 0.4 of its atom's shortest bond.", "r²SCAN puts the magnetic metals Cr, Fe and Co too low in energy beside many of their compounds, so one that has been made can seem unstable, most of all where that element is among its competing phases.", "Plain r²SCAN's moments in the antiferromagnetic metals that we tested were about right where the measured ones are large, but 1 to 2 μB too high where those are about 2 μB or less. Plain r²SCAN also gives moments, small or large, to many metals that have no magnetic order."], "caution": "Some of these results are doubtful; see the notes after them.", "structure": {"cell": {"a": 10.264, "b": 7.944, "c": 5}, "sites": [["La", "4c", 0, 0.1518, 0.25], ["Co", "8e", 0.2979, 0, 0], ["Al", "4c", 0, 0.5634, 0.25], ["Al", "8g", 0.1974, 0.7737, 0.25]], "relaxed_in": "r²SCAN", "starting_structure": "a calculated one from the Alexandria database"}, "values": {"magnetic_order": "antiferromagnetic", "kind_of_order_is_decided_in_this_method": true, "net_moment_μB_per_formula_unit": 0.0, "site_moments_μB": {"Co": [1.26, -1.26]}, "list_of_orders": [{"order": "the ground state's order (spins opposed in none of the Co–Co pairs at 2.50 Å, all at 4.09 Å and all at 4.15 Å)", "energy_meV_per_magnetic_atom": -22}, {"order": "spins opposed in none of the Co–Co pairs at 2.50 Å, all at 4.09 Å and none at 4.15 Å", "energy_meV_per_magnetic_atom": -19.5}, {"order": "spins opposed in none of the Co–Co pairs at 2.50 Å, half at 4.09 Å and all at 4.15 Å", "energy_meV_per_magnetic_atom": -14.7}, {"order": "spins opposed in none of the Co–Co pairs at 2.50 Å, half at 4.09 Å and none at 4.15 Å", "energy_meV_per_magnetic_atom": -12.5}, {"order": "parallel spins", "energy_meV_per_magnetic_atom": 0}, {"order": "spins opposed in all of the Co–Co pairs at 2.50 Å, all at 4.09 Å and all at 4.15 Å (0.9 μB on Co)", "energy_meV_per_magnetic_atom": 131}]}, "ground_state": {"method": "r²SCAN", "program": "dft", "energy_above_hull_meV_per_atom": 56}, "notes_on_the_results": {"notes": ["By their coarse meshes of k-points, the list's energies can be several meV off.", "Spins are parallel out to 2.50 Å, and opposed in all of the Co–Co pairs at 4.09 Å and in all at 4.15 Å. The spins form alternating (110) layers, 2.5 to 3.7 Å apart.", "This is the lowest state found from 18 collinear starts. The list's distances and energies, per Co, are from rougher runs with fewer k-points, on the structure relaxed from parallel spins. With the two compared states relaxed and with the full k-points, this state lies 21 meV per Co below parallel spins. The list leaves out further states, from −8.3 up."]}}